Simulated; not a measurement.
{"formula": "MgCdZn2Te4", "space_group": "I-42m", "property": "point defect", "of": {"defect": "Cd on Zn's site"}, "method": {"name": "r²SCAN+rVV10 supercell at one k-point, searched from several starting structures in PBEsol, corrected for its size, and set against HSE06's band edges", "program": "VASP 6.6.1, with our DFT code for the band edges and the permittivity, and pydefect 0.10.1 for the correction"}, "notes": ["Charges from +2 to −2 were calculated, in a supercell of 48 atoms whose images lie 11.7 Å apart. There, at one mean-value k-point, away from Γ, VASP relaxed 15 defect structures with PBEsol, and then, with r²SCAN+rVV10, the best at each charge that the defect held. A relaxation stops, often at its first step in the second functional, once it is predicted to gain under 4 meV more in the first or 8 meV in the second, and that gain is counted. One that runs out of steps may have up to 50 meV left. The size correction (after Kumagai and Oba) uses a static permittivity of 9.5 to 9.6 by axis.", "An electron that might trap itself beside it wasn't sought. Only the nearest neighbours are listed, so longer bonds may be left out.", "The remaining notes are on the crystal's structure and ground state.", "The gap in r²SCAN+rVV10 is typically 20 to 30% too narrow, by our tests.", "With spin–orbit coupling a gap in r²SCAN+rVV10 is usually too narrow, so it needn't be nearer the real one than the gap without."], "caution": "Some of these results are doubtful; see the notes after them.", "structure": {"cell": {"a": 6.249, "c": 12.684}, "sites": [["Mg", "2a", 0, 0, 0], ["Cd", "2b", 0, 0, 0.5], ["Zn", "4d", 0, 0.5, 0.25], ["Te", "8i", 0.2469, 0.2469, 0.134]], "relaxed_in": "r²SCAN+rVV10", "starting_structure": "a calculated one from the Alexandria database"}, "values": {"host_band_gap_eV": 2.24, "stable_charges": [0], "transition_levels": [], "formation_energy_with_fermi_level_at_valence_band_top_eV": {"0": -0.03}, "formation_energy_with_fermi_level_in_mid_gap_eV": -0.03, "growth_for_these_energies": {"favours_the_defect": "most", "chemical_potentials_from_elements_at_0_K_eV": {"Cd": 0.0, "Zn": -0.04}, "in_equilibrium_with": ["the phases into which the crystal would decompose, in its place", "solid CdTe from the Materials Project", "solid ZnTe from the Materials Project"]}}, "ground_state": {"method": "r²SCAN+rVV10", "program": "our DFT code", "energy_above_hull_meV_per_atom": 17, "magnetic_order": "none"}, "notes_on_the_results": {"notes": ["Aligned by the mean electrostatic potential, HSE06's valence-band top lies 0.25 eV below r²SCAN+rVV10's, and its conduction-band bottom 0.18 eV above r²SCAN+rVV10's, whose gap is 1.81 eV with the supercell's settings. These values leave out spin–orbit coupling, which narrows the ground state's gap by 0.27 eV. Unless it is said below, a deep level stays put while those edges move, so its depth changes by that edge's shift.", "The defect is neutral at every Fermi level, with no level in the gap.", "At a charge of 0, it has 4 Te at 2.80 Å, where Zn had 4 Te at 2.65 Å.", "These energies put the crystal 17 meV per atom above its competing phases of other formulas, which is within the functional's error, so it is taken as level with them, which narrows the chemical potentials' range or fixes them.", "With the Fermi level at the valence-band top, the formation energy is 1.27 eV at a charge of +2. By these runs that charge is never stable, and in a larger cell the defect may not keep it.", "When neutral it costs about nothing, so it mixes freely with the host."], "on_the_method": {"known_error": "This sort of defect wasn't checked systematically, but donors' levels deeper than 0.1 eV were 0.4 eV from measured ones on average, and anion vacancies' 0.6 eV; formation energies were 0.5 eV off for Schottky and Frenkel pairs, nearly all in halides, and a like calculation of neutral oxygen vacancies was 0.8 eV off."}}, "run_times": {"this_property": ["Our DFT code, r²SCAN single point, 2 runs (8 atoms): 4 s (36 k-points) and 11 s (147 k-points) on 4 vCPUs.", "Our DFT code, r²SCAN single point with band energies, 2 runs (8 atoms, 36 k-points): 6 s (bands at 17 k-points) and 15 s (bands at 39 k-points) on 4 vCPUs (AMD EPYC).", "Our DFT code, HSE06 single point with band energies (8 atoms, 75 k-points, bands at 3 k-points): 95 s on 16 vCPUs (AMD EPYC).", "Our DFT code, r²SCAN single point with band energies (8 atoms, 75 k-points, bands at 4 k-points): 10 s on 4 vCPUs (AMD EPYC).", "Our DFT code, r²SCAN DFPT Γ-point phonons, permittivity and Born charges with their ground state (8 atoms, 75 k-points, 6×6×6 k-mesh for the density and further k-points of its own for the field's response): 44 s on 16 vCPUs (AMD EPYC).", "pydefect, finite-size charge corrections, 13 runs: 2 s each on 4 vCPUs (AMD EPYC), summing to 26 s.", "Its runs, timed or not, include those on the perfect crystal, and any on an element, but not those behind its hull of competing phases."]}}